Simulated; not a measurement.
{"step": "CH3CHCH2* → CH2CHCH2* + H*", "covered_by": "Si*, 24 in the cell, or 15.3 a nm²", "face": "IrSi(011)", "about": "Part of a network of reactions for the thermal atomic layer deposition of IrSi on itself. The slab was cut from the crystal at rev-vdW-DF2's lattice (a = 5.556, b = 3.295, c = 6.265 Å), and is 7.4 Å thick, with its lowest 50% of atoms held and Si outermost. In rev-vdW-DF2 it had the lowest surface energy, by only 1 to 3%, of 38 endings of 9 low-index faces that aren't polar, each in its smallest cell, at chemical potentials midway between those of the film's equilibria with its two neighbouring solids. In rev-vdW-DF2's tests of this slab with Cl, CO and an adatom, a finer k-mesh than the energies' moved an energy of adsorption by up to 0.03 eV (1.6%), and more held layers by 0.07 eV (4.1%), where the percentages are of those energies' mean size.", "method": "Plane-wave PAW DFT in our DFT code. rev-vdW-DF2 made the structures and vibrations, from starts that learned potentials proposed, and r²SCAN+rVV10, optB88-vdW and RPBE are single points on those structures. optB88-vdW is close kin to rev-vdW-DF2, so their agreement shows little. RPBE has no dispersion, so it binds large fragments too weakly, to the slab and to each other. A star marks what is adsorbed. Energies are electronic, with no zero-point energy unless they say so. PET-MAD ran with D3 dispersion. The slab is Ir48Si48, with its lowest 48 atoms held, in a cell of 1.57 nm² by 27.5 Å, with a dipole correction. Its k-mesh is 2×2 shifted for structures and 2×2 shifted for energies, which are extrapolated from a Gaussian smearing of 0.2 eV. Each energy had a search for lower electronic states. rev-vdW-DF2's also tested for a magnet, and the other methods have spin only where it found one. In a bond or a structure the slab's atoms are marked (s) and the layer's (l), and z is from the slab's highest atom under the layer alone. Atoms count as bonded within 1.22 times the sum of their covalent radii plus 0.1 Å, and hollows of different stacking aren't told apart. Wavenumbers are with the slab held still, so by the reduced mass the stretch of a bond to one of its atoms is too low, by up to about half where that atom is much the lighter. The layer is held still too, so the stretch of a heavy atom's bond to one of its light atoms can be several times too low. The layer serves as the surface. Its atoms stay near their places in the lowest arrangement found in which all touch the slab, and none of the slab's moves by over about 1.8 Å. Each energy is taken against that layer alone. Whatever the equation names is added to the whole layer. Whether such a layer would form, or last at a process's temperature, isn't tested here. Each reactant and product is at its lowest found, in a cell of its own with the whole layer.", "the_layer_alone_in_rev-vdW-DF2": {"copies_by_their_bonds": {"Si to 2 Ir and 1 Si": 7, "Si to 1 Si": 7, "Si to 1 Ir and 1 Si": 6, "Si to 1 Ir and 2 Si": 3, "Si to 2 Ir": 1}, "contacts_of_bonding_length_between_copies": {"Si–Si": 36}}, "search": "The learned potential PET-MAD began 18 scans and 40 guesses with the bonds half made, and refined the lowest. DFT tried 2 of its lowest paths, and a lower one may exist. Moves between sites are taken to be faster than the step.", "known_errors": ["Against 15 barriers of small molecules on Ru, Rh, Ir and NiAl, derived from measurements (three are those of functionals that match molecular beams, one of them RPBE), the mean absolute error was 0.41 eV (46% of the mean size) in rev-vdW-DF2, 0.50 (55%) in r²SCAN+rVV10, 0.35 (39%) in optB88-vdW and 0.16 (18%) in RPBE. On average rev-vdW-DF2 put the 7 from the gas 0.56 eV (77%) too low, the 5 splittings on the surface 0.29 eV (31%) too low and the 3 recombinations 0.28 eV (22%) too high. In rev-vdW-DF2, 29 differences between them of over 0.2 eV (0.87 on average) were 58% off, and 86% had the right sign. So rev-vdW-DF2 missed our pass mark (0.2 eV and 25%, with differences under 50% off and 85% right in sign). RPBE met it. Trends between faces are barely tested. No measured case had a halogen, a precursor or a large ligand, or was on Mo or a silicide.", "That check is of clean faces. Among spectators only two values were checked, water's binding among O on Ru and CO's barrier to burning among O on Rh (with 0.44 of a layer, against the measured 0.5), and the mean absolute error was 0.18 eV (20% of the mean size) in rev-vdW-DF2, 0.33 (37%) in r²SCAN+rVV10, 0.18 (21%) in optB88-vdW and 0.27 (30%) in RPBE. These are too few for a pass.", "A lower arrangement may exist. A fragment that is no step's reactant has seldom had such a start.", "Of 161 random states and tops on covered faces, a search twice as long from another seed found one lower by over 0.1 eV for 29 (18%), by 1.12 eV at most, and only a higher one for 25. It found one for 1 of the 2 that had none.", "In 14 random cases with no spin in the narrower cells, VASP's r²SCAN+rVV10 gave the saddles' heights over their two ends within 0.008 eV of this program's on average (1.0% of their mean size), and 0.04 eV at worst."], "outcome": "The top is a saddle that was converged on DFT's forces, with a negative curvature along its mode. DFT relaxations from its two sides gave the structures before and after it. Those could stop at 0.05 eV/Å, so either may be a shelf and no true minimum.", "top_above_the_reactants_eV": {"covered": {"rev-vdW-DF2": 1.63, "r²SCAN+rVV10": 1.74, "optB88-vdW": 1.63, "RPBE": 1.5, "range": "0.24 eV, 15% of their mean size (0.11 eV without RPBE)"}, "clean": {"rev-vdW-DF2": 0.67, "r²SCAN+rVV10": 0.77, "optB88-vdW": 0.65, "RPBE": 0.56}}, "top_above_the_free_molecule_eV": {"covered": {"rev-vdW-DF2": -0.16, "r²SCAN+rVV10": -0.23, "optB88-vdW": -0.21, "RPBE": 0.48, "range": "0.71 eV, 263% of their mean size (0.07 eV without RPBE)", "signs": "differ, but only by RPBE's"}, "clean": {"rev-vdW-DF2": -0.49, "r²SCAN+rVV10": -0.67, "optB88-vdW": -0.45, "RPBE": 0.32}}, "top_above_the_products_eV": {"covered": {"rev-vdW-DF2": 1.65, "r²SCAN+rVV10": 1.9, "optB88-vdW": 1.8, "RPBE": 1.37, "range": "0.53 eV, 32% of their mean size (0.25 eV without RPBE)"}, "clean": {"rev-vdW-DF2": 0.84, "r²SCAN+rVV10": 1.12, "optB88-vdW": 0.71, "RPBE": 0.66}}, "reaction_energy_eV": {"covered": {"rev-vdW-DF2": -0.02, "r²SCAN+rVV10": -0.15, "optB88-vdW": -0.17, "RPBE": 0.13, "range": "0.30 eV, 255% of their mean size (0.15 eV without RPBE)", "signs": "differ, but only by RPBE's"}, "clean": {"rev-vdW-DF2": -0.17, "r²SCAN+rVV10": -0.35, "optB88-vdW": -0.06, "RPBE": -0.1}}, "rise_of_the_top_from_the_clean_face_eV": {"rev-vdW-DF2": 0.33, "r²SCAN+rVV10": 0.44, "optB88-vdW": 0.24, "RPBE": 0.16, "range": "0.28 eV, 96% of their mean size (0.20 eV without RPBE)", "signs": "agree"}, "rates": {"about": "By transition-state theory, at kT/h over the highest in free energy of the top and the two sides, with no tunnelling, diffusion or count of equivalent paths. Where two fragments meet, a constant is per site, and is to be multiplied by both coverages. The adsorbate's atoms vibrate harmonically on a rigid slab, with imaginary modes and those under 50 cm⁻¹ raised to that, which understates the entropy of what is loosely bound. They leave out the layer's own vibrations and the entropy of its arrangements.", "°C": [200, 300, 400], "forward": {"rev-vdW-DF2_zero_point_change_to_the_top_eV": -0.18, "rev-vdW-DF2_prefactor_over_the_top_at_300_°C_per_s": "1.3e+13", "log10_rate_constant_per_s": {"rev-vdW-DF2": [-2.3, 0.4, 2.4], "r²SCAN+rVV10": [-3.6, -0.6, 1.5], "optB88-vdW": [-2.4, 0.4, 2.3], "RPBE": [-0.9, 1.6, 3.4], "range": [2.7, 2.2, 1.9], "range_without_RPBE": [1.3, 1.0, 0.9]}}, "backward": {"rev-vdW-DF2_zero_point_change_to_the_top_eV": -0.07, "rev-vdW-DF2_prefactor_over_the_top_at_300_°C_per_s": "6.8e+13", "log10_rate_constant_per_s": {"rev-vdW-DF2": [-3.1, 0.0, 2.1], "r²SCAN+rVV10": [-5.7, -2.2, 0.2], "optB88-vdW": [-4.7, -1.4, 1.0], "RPBE": [-0.1, 2.4, 4.2], "range": [5.6, 4.6, 4.0], "range_without_RPBE": [2.6, 2.2, 1.9]}}, "from_the_gas": {"about": "Of an ideal gas that is trapped at every collision, and then either leaves or takes this step, on 15 sites a nm².", "collisions_per_site_and_s_at_10_Pa": [12000.0, 11000.0, 10000.0], "log10_chance_per_collision": {"rev-vdW-DF2": [-2.0, -2.4, -2.6], "r²SCAN+rVV10": [-1.3, -1.8, -2.1], "optB88-vdW": [-1.5, -2.0, -2.3], "RPBE": [-8.9, -8.0, -7.4], "range": [7.6, 6.2, 5.3], "range_without_RPBE": [0.7, 0.6, 0.5]}}}, "in_rev-vdW-DF2": {"apart": {"CH3CHCH2*": "C to 1 Si (×2)", "CH2CHCH2*": "C to 1 Si (×3)", "H*": "H to 1 Si"}, "along_the_path": {"before": {"eV_against_the_top_on_the_structures_mesh": -0.5, "parting_C6–H7_Å": 1.1, "bonded": "C to 1 Si (×2)"}, "top": {"eV_against_the_top_on_the_structures_mesh": 0.0, "parting_C6–H7_Å": 1.43, "bonded": "C to 1 Si; H to 1 Si"}, "after": {"eV_against_the_top_on_the_structures_mesh": -0.57, "parting_C6–H7_Å": 3.23, "bonded": "C to 1 Si; H to 1 Si"}}, "at_the_top": {"bonds_to_the_slab_Å": {"C1–Si(l)": [1.95], "H7–Si(l)": [1.69]}, "own_bonds_Å": {"C1–H2": 1.1, "C1–H3": 1.1, "C1–C4": 1.47, "C4–H5": 1.1, "C4–C6": 1.39, "C6–H8": 1.1, "C6–H9": 1.09}, "bader_charge_e": -0.73, "bader_charges_e": {"C1": -0.58, "H2": 0.03, "H3": 0.03, "C4": -0.03, "H5": 0.02, "C6": -0.06, "H7": -0.23, "H8": 0.04, "H9": 0.04}, "work_function_eV": {"the_layer_alone": 4.74, "with_it": 4.44}, "wavenumbers_cm-1": "688i 61 119 137 241 344 397 479 572 725 770 893 938 993 1054 1088 1167 1211 1282 1377 1413 1535 2944 2996 3002 3039 3089", "structure_Å": "C1 0.00 0.00 4.45; H2 1.02 0.23 4.78; H3 -0.70 0.71 4.90; C4 -0.37 -1.41 4.64; H5 -1.43 -1.66 4.58; C6 0.56 -2.44 4.70; H7 0.98 -2.72 3.36; H8 1.58 -2.21 5.02; H9 0.21 -3.44 4.95; Si(l) -0.06 0.32 2.53; Si(l) 1.49 -3.23 1.83"}}, "doubts": ["Some of these results are doubtful; see the notes after them."], "notes_on_the_results": {"doubts": ["CH3CHCH2* moves an atom of the slab or the layer by 0.87 Å, so it doesn't simply lie on the face as that was cut.", "CH2CHCH2* moves an atom of the slab or the layer by 0.96 Å, so it doesn't simply lie on the face as that was cut.", "In rev-vdW-DF2 1 of 3 starts of CH2CHCH2* didn't stay as they were. The lowest of those moved an atom of the surface by 1.9 Å, 0.96 eV above the given state.", "H* moves an atom of the slab or the layer by 1.38 Å, so it doesn't simply lie on the face as that was cut.", "The layer itself may not last. In rev-vdW-DF2 a structure of it in which a copy rose out of contact with the slab lay 0.23 eV lower, and was set aside."]}, "run_times": ["a search for a fragment's layers with the learned potential PET-MAD (132 atoms): 5,184 s on 16 vCPUs (AMD EPYC).", "anneals by molecular dynamics, and relaxations with a learned potential, and not DFT (120 atoms): 86 s on one shared H100.", "relaxations with a learned potential, and not DFT (120 atoms): 2 s on one shared H100.", "rev-vdW-DF2 relaxation of a slab in our DFT code, 5 runs (120 atoms): 141 to 278 s each on 16 vCPUs (AMD EPYC, Intel Xeon).", "rev-vdW-DF2 single point on a slab in our DFT code, with a search for lower electronic states, 4 runs (120 to 129 atoms): 59 to 659 s each on 16 vCPUs (AMD EPYC, Intel Xeon).", "a search for a fragment's poses with the learned potential PET-MAD (129 atoms): 792 s on 16 vCPUs (AMD EPYC).", "a search for a step's saddles with the learned potential PET-MAD (129 atoms): 2,843 s on 16 vCPUs (Intel Xeon).", "rev-vdW-DF2 search for a saddle and its ends in our DFT code, with the learned potential PET-MAD choosing the steps (129 atoms): 1,232 s on 16 vCPUs (AMD EPYC).", "r²SCAN+rVV10 single point on a slab in our DFT code, with a search for lower electronic states, 2 runs (120 to 129 atoms): 219 to 256 s each on 16 vCPUs (AMD EPYC, Intel Xeon).", "optB88-vdW single point on a slab in our DFT code, with a search for lower electronic states, 2 runs (120 to 129 atoms): 71 to 133 s each on 16 vCPUs (Intel Xeon).", "RPBE single point on a slab in our DFT code, with a search for lower electronic states, 2 runs (120 to 129 atoms): 44 to 157 s each on 16 vCPUs (Intel Xeon).", "rev-vdW-DF2 force constants of an adsorbate by finite differences in our DFT code, 2 runs (129 atoms): 645 to 708 s each on 16 vCPUs (AMD EPYC)."]}